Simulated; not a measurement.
{"material": "Co(0001) on BaSO₄(001) (baryte structure)", "family": "metal films on oxides and halides", "design": {"metal": "Co(0001)", "substrate": "BaSO4(001)"}, "interface": "Co(0001) on BaSO₄(001) (baryte structure)", "metal_structure": "hcp", "model": "A clean film on a clean face, at 0 K. It is strained to a common cell with at least six of its atoms to a layer, and never to a smaller one or a multiple of that, even where the two lattices match, so it usually meets the face at many different sites. The work of adhesion is the work to part them, or twice the metal's surface energy if that is less. The contact angle follows from it by the Young–Dupré equation.", "method": "r²SCAN+rVV10 with PAW at 450 eV, in the DFT code. The learned potential PET-MAD searched for the face's reconstruction and the film's placing, and DFT relaxed the lowest that it found, with the ceramic's lower half held and the film's outer layers rigid. There is no dipole correction. Each material's crystal and surface energy, and an insulator's band edges, were calculated once beforehand, and aren't among this design's timed runs.", "check_against_measurements": {"summary": "The work of adhesion was compared with published wetting, mostly read at second hand (Harding 1970, Ogino 1973, Li 1992, Gladkikh 2015, and others). Nearly all is of liquid drops, whose works were divided by 0.78, the median ratio of the liquids' measured tensions to the calculated surface energies. On 46 pairs, changes were 0.73 J/m² off, against 0.84 for predicting none, but changes of substrate alone were no better than predicting none, and Fe, Co and Ni on silica came out about 1 J/m² too low. So the least change is supported only for a change of metal. A single contact angle, fitted to all pairs, does better, at 0.60. Pairs that reacted in the laboratory were left out, though some are allowed here, such as Ti on MgO. The angle was not scored, and the height and the barrier are unchecked. Three pairs that were found later, on Y₂O₃ and BaTiO₃, were missed by 0.4 to 0.6 J/m², and leave those figures nearly as they are. Only 16 of the listed crystals were compared, so the rest are unchecked, as are films of Sb, Bi and compounds.", "properties": {"work of adhesion": {"bar": "missed, with an error in a change of 0.73 J/m² where at most 0.45 was allowed, and 73% of signs right where 80% were needed", "least_change_taken_as_resolved": "0.8 J/m²"}}, "failed": {"a work of adhesion's change between two substrates": "an error in a change of 0.68 J/m², against a bar of 0.45 and 0.60 for predicting no change"}}, "warnings": ["The pair was screened for reactions by a potential with no spin, which can miss this metal's."], "work_of_adhesion_J_per_m2": 0.52, "work_to_part_J_per_m2": 0.52, "work_to_part_before_sides_relax_J_per_m2": 0.62, "work_to_part_by_PET_MAD_J_per_m2": 0.45, "given_back_as_sides_relax_J_per_m2": {"film": 0.07, "ceramic": 0.04}, "contact_angle_degrees": 143, "metal_surface_energy_J_per_m2": 2.55, "ceramic_surface_energy_mean_of_both_faces_J_per_m2": 0.53, "first_layer_above_highest_ceramic_atom_angstrom": 2.25, "first_layer_to_nearest_ceramic_atom": {"Co–O": {"least_angstrom": 2.16, "mean_angstrom": 3.08, "film_atoms": 19, "film_atoms_near_the_least": 4, "near_means_within_angstrom": 0.35}, "Co–Ba": {"least_angstrom": 3.28, "mean_angstrom": 4.11, "film_atoms": 19, "film_atoms_near_the_least": 3, "near_means_within_angstrom": 0.35}, "Co–S": {"least_angstrom": 3.22, "mean_angstrom": 4.08, "film_atoms": 19, "film_atoms_near_the_least": 4, "near_means_within_angstrom": 0.35}}, "in_the_top_angstrom_of_a_cell_of_the_bare_face": "3 O, 1 Ba and 1 S", "area_angstrom2": 95.7, "film_principal_strains": [0.0068, -0.049], "angle_as_laid_between_film_shortest_in_plane_bond_and_face_shortest_repeat_degrees": 22.2, "k_mesh": [3, 3, 1], "electron_barrier_with_HSE06_edges_eV": 4.0, "ceramic_HSE06_gap_on_its_mesh_eV": 8.26, "barrier_range_over_the_middle_atoms_eV": 0.16, "barrier_definition": "The bulk's HSE06 conduction edge, lined up on the electrostatic potential at the slab's middle atoms, less the slab's r²SCAN+rVV10 Fermi level. The range is the span of those atoms' line-ups. That span is between single sites of a thin, relaxed slab, and isn't the mean's error. In 173 test designs the innermost atoms alone moved the mean by at most about 0.25 eV.", "bulk_HSE06_and_r2SCAN_edges_seconds_on_16_CPUs": 94, "crystals": ["BaSO₄ is indexed in Pnma, with a = 8.848 Å, b = 5.408 Å, c = 7.126 Å, as DFT relaxed it. It started from the Crystallography Open Database's entry 8107510, which PET-MAD relaxed first."], "structure_relaxed_by_PET_MAD": {"cell_angstrom": [[-8.848, 5.408, 0.0], [-8.848, -5.408, 0.0], [0.0, 0.0, 32.642]], "elements": ["O", "O", "O", "O", "Ba", "Ba", "O", "O", "O", "O", "S", "S", "S", "S", "O", "O", "O", "O", "Ba", "Ba", "O", "O", "O", "O", "O", "O", "O", "O", "Ba", "Ba", "O", "O", "O", "O", "S", "S", "S", "S", "O", "O", "O", "O", "Ba", "Ba", "O", "O", "O", "O", "O", "O", "O", "O", "Ba", "Ba", "O", "O", "O", "O", "S", "S", "S", "S", "O", "O", "O", "O", "Ba", "Ba", "O", "O", "O", "O", "O", "O", "O", "O", "Ba", "Ba", "O", "O", "O", "O", "S", "S", "S", "S", "O", "O", "O", "O", "Ba", "Ba", "O", "O", "O", "O", "Co", "Co", "Co", "Co", "Co", "Co", "Co", "Co", "Co", "Co", "Co", "Co", "Co", "Co", "Co", "Co", "Co", "Co", "Co", "Co", "Co", "Co", "Co", "Co", "Co", "Co", "Co", "Co", "Co", "Co", "Co", "Co", "Co", "Co", "Co", "Co", "Co", "Co", "Co", "Co", "Co", "Co", "Co", "Co", "Co", "Co", "Co", "Co", "Co", "Co", "Co", "Co", "Co", "Co", "Co", "Co", "Co", "Co", "Co", "Co", "Co", "Co", "Co", "Co", "Co", "Co", "Co", "Co", "Co", "Co", "Co", "Co", "Co", "Co", "Co", "Co"], "positions_angstrom": [[-7.122, 1.111, 5.5], [-7.122, -4.297, 5.5], [-9.556, -4.53, 5.826], [-9.556, 0.878, 5.826], [-14.875, -1.533, 6.414], [-6.027, -1.533, 6.414], [-3.839, 0.068, 6.521], [-12.686, 0.068, 6.521], [-12.533, -2.902, 6.386], [-12.533, 2.506, 6.386], [-8.257, 1.113, 6.445], [-8.257, -4.295, 6.445], [-3.863, 1.338, 7.285], [-12.711, 1.338, 7.285], [-8.02, 0.027, 7.463], [-16.868, 0.027, 7.463], [-8.248, 2.423, 7.187], [-8.248, -2.985, 7.187], [-10.506, -1.332, 7.543], [-10.506, 4.076, 7.543], [-5.173, 1.474, 7.966], [-14.021, 1.474, 7.966], [-2.744, 1.321, 8.265], [-11.592, 1.321, 8.265], [-14.942, -1.347, 9.077], [-6.094, -1.347, 9.077], [-12.517, -1.388, 9.445], [-3.669, -1.388, 9.445], [-7.23, 1.331, 9.808], [-7.23, -4.077, 9.808], [-9.586, -0.136, 10.01], [-0.738, -0.136, 10.01], [-9.555, -2.539, 10.0], [-9.555, 2.868, 10.0], [-13.844, -1.364, 10.074], [-4.996, -1.364, 10.074], [-9.422, -1.339, 10.877], [-9.422, 4.069, 10.877], [-13.977, -0.153, 10.929], [-5.129, -0.153, 10.929], [-5.162, 2.846, 10.94], [-5.162, -2.562, 10.94], [-2.798, 1.37, 11.076], [-11.646, 1.37, 11.076], [-8.092, 4.083, 11.498], [-8.092, -1.325, 11.498], [-10.514, -1.352, 11.875], [-10.514, 4.056, 11.875], [-7.206, 1.371, 12.655], [-7.227, -4.038, 12.762], [-9.652, -4.052, 13.142], [-9.632, 1.351, 13.031], [-14.938, -1.363, 13.369], [-6.083, -1.331, 13.378], [-3.699, 0.16, 13.634], [-12.627, 0.152, 13.617], [-12.549, -2.835, 13.644], [-12.614, 2.563, 13.629], [-8.299, 1.36, 13.648], [-8.319, -4.048, 13.757], [-3.854, 1.362, 14.496], [-12.687, 1.353, 14.49], [-8.145, 0.155, 14.52], [-17.014, 0.153, 14.633], [-8.161, 2.562, 14.528], [-8.179, -2.847, 14.644], [-10.496, -1.308, 14.617], [-10.5, 4.043, 14.638], [-5.194, 1.358, 15.103], [-13.931, 1.356, 15.274], [-2.775, 1.36, 15.524], [-11.494, 1.338, 15.382], [-14.935, -1.352, 16.276], [-6.126, -1.335, 16.292], [-12.503, -1.28, 16.719], [-3.686, -1.48, 16.619], [-7.14, 1.36, 16.937], [-7.156, -4.058, 17.016], [-9.477, -0.238, 17.136], [-0.588, -0.162, 17.719], [-9.208, -2.502, 17.957], [-9.533, 2.889, 17.206], [-13.865, -1.35, 17.307], [-5.009, -1.347, 17.275], [-9.292, -1.079, 18.335], [-9.473, 3.886, 18.297], [-14.066, -0.159, 18.174], [-5.049, -0.081, 18.043], [-5.131, 2.812, 18.1], [-5.208, -2.512, 18.18], [-2.835, 1.422, 18.281], [-11.841, 1.358, 18.07], [-8.269, 3.618, 19.124], [-8.074, -0.615, 19.054], [-10.507, -0.879, 19.199], [-10.72, 3.74, 19.125], [-19.18, 4.514, 21.161], [-16.793, 4.797, 21.093], [-14.461, 5.125, 21.256], [-22.396, 1.983, 21.287], [-20.082, 2.234, 21.33], [-17.745, 2.486, 21.274], [-15.407, 2.782, 21.239], [-13.107, 3.103, 21.274], [-10.772, 3.41, 21.116], [-21.02, 0.009, 21.308], [-18.685, 0.314, 21.295], [-16.334, 0.579, 21.257], [-14.01, 0.834, 21.267], [-11.71, 1.127, 21.318], [-18.22, 6.806, 21.274], [-24.709, 1.675, 21.271], [-17.236, -1.727, 21.133], [-14.926, -1.435, 21.294], [-21.495, 4.244, 21.304], [-20.204, 3.65, 23.182], [-17.885, 3.939, 23.129], [-15.574, 4.208, 23.129], [-23.479, 1.064, 23.186], [-21.149, 1.35, 23.2], [-18.806, 1.632, 23.204], [-16.486, 1.926, 23.178], [-14.159, 2.208, 23.18], [-11.816, 2.518, 23.151], [-13.243, 4.478, 23.192], [-19.746, -0.657, 23.17], [-17.412, -0.378, 23.156], [-15.092, -0.068, 23.192], [-12.765, 0.22, 23.201], [-19.274, 5.899, 23.168], [-16.951, 6.171, 23.149], [-9.502, 2.791, 23.125], [-16.041, -2.348, 23.16], [-22.548, 3.346, 23.203], [-19.138, 4.51, 25.138], [-16.81, 4.794, 25.138], [-14.482, 5.079, 25.138], [-22.398, 1.948, 25.138], [-20.07, 2.233, 25.138], [-17.741, 2.518, 25.138], [-15.413, 2.802, 25.138], [-13.084, 3.087, 25.138], [-10.756, 3.371, 25.138], [-21.001, -0.044, 25.138], [-18.673, 0.24, 25.138], [-16.344, 0.525, 25.138], [-14.016, 0.81, 25.138], [-11.688, 1.094, 25.138], [-18.207, 6.787, 25.138], [-24.726, 1.664, 25.138], [-17.276, -1.752, 25.138], [-14.947, -1.467, 25.138], [-21.467, 4.225, 25.138], [-20.225, 3.656, 27.142], [-17.896, 3.941, 27.142], [-15.568, 4.225, 27.142], [-23.485, 1.094, 27.142], [-21.156, 1.379, 27.142], [-18.828, 1.664, 27.142], [-16.5, 1.948, 27.142], [-14.171, 2.233, 27.142], [-11.843, 2.518, 27.142], [-13.24, 4.51, 27.142], [-19.759, -0.613, 27.142], [-17.431, -0.329, 27.142], [-15.102, -0.044, 27.142], [-12.774, 0.24, 27.142], [-19.294, 5.933, 27.142], [-16.965, 6.218, 27.142], [-9.514, 2.802, 27.142], [-16.034, -2.321, 27.142], [-22.553, 3.371, 27.142]]}, "structure_relaxed_by_DFT": {"cell_angstrom": [[-8.848, 5.408, 0.0], [-8.848, -5.408, 0.0], [0.0, 0.0, 32.642]], "elements": ["O", "O", "O", "O", "Ba", "Ba", "O", "O", "O", "O", "S", "S", "S", "S", "O", "O", "O", "O", "Ba", "Ba", "O", "O", "O", "O", "O", "O", "O", "O", "Ba", "Ba", "O", "O", "O", "O", "S", "S", "S", "S", "O", "O", "O", "O", "Ba", "Ba", "O", "O", "O", "O", "O", "O", "O", "O", "Ba", "Ba", "O", "O", "O", "O", "S", "S", "S", "S", "O", "O", "O", "O", "Ba", "Ba", "O", "O", "O", "O", "O", "O", "O", "O", "Ba", "Ba", "O", "O", "O", "O", "S", "S", "S", "S", "O", "O", "O", "O", "Ba", "Ba", "O", "O", "O", "O", "Co", "Co", "Co", "Co", "Co", "Co", "Co", "Co", "Co", "Co", "Co", "Co", "Co", "Co", "Co", "Co", "Co", "Co", "Co", "Co", "Co", "Co", "Co", "Co", "Co", "Co", "Co", "Co", "Co", "Co", "Co", "Co", "Co", "Co", "Co", "Co", "Co", "Co", "Co", "Co", "Co", "Co", "Co", "Co", "Co", "Co", "Co", "Co", "Co", "Co", "Co", "Co", "Co", "Co", "Co", "Co", "Co", "Co", "Co", "Co", "Co", "Co", "Co", "Co", "Co", "Co", "Co", "Co", "Co", "Co", "Co", "Co", "Co", "Co", "Co", "Co"], "positions_angstrom": [[-7.122, 1.111, 5.5], [-7.122, -4.297, 5.5], [-9.556, -4.53, 5.826], [-9.556, 0.878, 5.826], [-14.875, -1.533, 6.414], [-6.027, -1.533, 6.414], [-3.839, 0.068, 6.521], [-12.686, 0.068, 6.521], [-12.533, -2.902, 6.386], [-12.533, 2.506, 6.386], [-8.257, 1.113, 6.445], [-8.257, -4.295, 6.445], [-3.863, 1.338, 7.285], [-12.711, 1.338, 7.285], [-8.02, 0.027, 7.463], [-16.868, 0.027, 7.463], [-8.248, 2.423, 7.187], [-8.248, -2.985, 7.187], [-10.506, -1.332, 7.543], [-10.506, 4.076, 7.543], [-5.173, 1.474, 7.966], [-14.021, 1.474, 7.966], [-2.744, 1.321, 8.265], [-11.592, 1.321, 8.265], [-14.942, -1.347, 9.077], [-6.094, -1.347, 9.077], [-12.517, -1.388, 9.445], [-3.669, -1.388, 9.445], [-7.23, 1.331, 9.808], [-7.23, -4.077, 9.808], [-9.586, -0.136, 10.01], [-0.738, -0.136, 10.01], [-9.555, -2.539, 10.0], [-9.555, 2.868, 10.0], [-13.844, -1.364, 10.074], [-4.996, -1.364, 10.074], [-9.422, -1.339, 10.877], [-9.422, 4.069, 10.877], [-13.977, -0.153, 10.929], [-5.129, -0.153, 10.929], [-5.162, 2.846, 10.94], [-5.162, -2.562, 10.94], [-2.798, 1.37, 11.076], [-11.646, 1.37, 11.076], [-8.092, 4.083, 11.498], [-8.092, -1.325, 11.498], [-10.514, -1.352, 11.875], [-10.514, 4.056, 11.875], [-7.161, 1.364, 12.624], [-7.173, -4.05, 12.657], [-9.6, -4.053, 12.991], [-9.589, 1.355, 12.958], [-14.913, -1.36, 13.395], [-6.058, -1.346, 13.403], [-3.703, 0.151, 13.556], [-12.58, 0.141, 13.539], [-12.556, -2.848, 13.563], [-12.577, 2.551, 13.544], [-8.27, 1.354, 13.605], [-8.281, -4.055, 13.636], [-3.832, 1.352, 14.426], [-12.686, 1.344, 14.408], [-8.132, 0.147, 14.468], [-16.994, 0.149, 14.51], [-8.137, 2.551, 14.484], [-8.148, -2.856, 14.517], [-10.477, -1.343, 14.637], [-10.479, 4.044, 14.649], [-5.139, 1.348, 15.093], [-13.975, 1.343, 15.109], [-2.703, 1.353, 15.393], [-11.54, 1.339, 15.345], [-14.992, -1.372, 16.208], [-6.166, -1.343, 16.208], [-12.548, -1.353, 16.523], [-3.722, -1.404, 16.445], [-7.183, 1.342, 16.986], [-7.176, -4.07, 16.972], [-9.583, -0.129, 17.012], [-0.67, -0.179, 17.296], [-9.414, -2.512, 17.358], [-9.585, 2.826, 17.081], [-13.873, -1.368, 17.189], [-5.019, -1.353, 17.158], [-9.397, -1.19, 18.038], [-9.504, 3.947, 18.055], [-14.005, -0.152, 18.027], [-5.077, -0.118, 17.974], [-5.129, 2.819, 18.02], [-5.149, -2.556, 18.017], [-2.848, 1.394, 18.103], [-11.777, 1.339, 18.04], [-8.266, 3.817, 18.845], [-8.12, -0.958, 18.741], [-10.561, -1.13, 18.966], [-10.724, 3.901, 18.912], [-19.191, 4.51, 21.103], [-16.805, 4.787, 20.975], [-14.495, 5.097, 21.232], [-22.418, 1.976, 21.242], [-20.095, 2.23, 21.307], [-17.756, 2.485, 21.239], [-15.419, 2.796, 21.227], [-13.106, 3.117, 21.262], [-10.777, 3.399, 21.071], [-21.031, -0.012, 21.308], [-18.684, 0.275, 21.279], [-16.34, 0.549, 21.252], [-14.011, 0.827, 21.231], [-11.698, 1.132, 21.308], [-18.216, 6.782, 21.249], [-24.738, 1.662, 21.255], [-17.248, -1.742, 21.066], [-14.943, -1.446, 21.262], [-21.49, 4.247, 21.289], [-20.195, 3.642, 23.198], [-17.882, 3.935, 23.088], [-15.574, 4.199, 23.148], [-23.472, 1.061, 23.2], [-21.145, 1.345, 23.23], [-18.806, 1.623, 23.229], [-16.489, 1.916, 23.203], [-14.162, 2.198, 23.195], [-11.818, 2.504, 23.202], [-13.243, 4.471, 23.231], [-19.748, -0.67, 23.175], [-17.413, -0.389, 23.163], [-15.089, -0.075, 23.2], [-12.767, 0.213, 23.226], [-19.274, 5.885, 23.199], [-16.949, 6.162, 23.171], [-9.502, 2.783, 23.12], [-16.037, -2.35, 23.179], [-22.541, 3.333, 23.217], [-19.162, 4.549, 25.269], [-16.834, 4.833, 25.269], [-14.506, 5.118, 25.269], [-22.422, 1.987, 25.269], [-20.094, 2.272, 25.269], [-17.765, 2.556, 25.269], [-15.437, 2.841, 25.269], [-13.109, 3.126, 25.269], [-10.78, 3.41, 25.269], [-21.025, -0.005, 25.269], [-18.697, 0.279, 25.269], [-16.368, 0.564, 25.269], [-14.04, 0.848, 25.269], [-11.712, 1.133, 25.269], [-18.231, 6.826, 25.269], [-24.75, 1.702, 25.269], [-17.3, -1.713, 25.269], [-14.971, -1.428, 25.269], [-21.491, 4.264, 25.269], [-20.249, 3.695, 27.273], [-17.921, 3.979, 27.273], [-15.592, 4.264, 27.273], [-23.509, 1.133, 27.273], [-21.18, 1.418, 27.273], [-18.852, 1.702, 27.273], [-16.524, 1.987, 27.273], [-14.195, 2.272, 27.273], [-11.867, 2.556, 27.273], [-13.264, 4.549, 27.273], [-19.783, -0.575, 27.273], [-17.455, -0.29, 27.273], [-15.127, -0.005, 27.273], [-12.798, 0.279, 27.273], [-19.318, 5.972, 27.273], [-16.989, 6.256, 27.273], [-9.538, 2.841, 27.273], [-16.058, -2.282, 27.273], [-22.577, 3.41, 27.273]]}, "run_times": ["search of a film's placings with PET-MAD (172 atoms): 343 s on 16 vCPUs (AMD EPYC).", "r²SCAN+rVV10 relaxation of a slab (172 atoms): 1,648 s on 60 vCPUs (AMD EPYC).", "r²SCAN+rVV10 relaxation of a slab, 4 runs (76 to 96 atoms): 59 to 1,776 s each on 16 vCPUs (AMD EPYC).", "r²SCAN+rVV10 levels of a slab (172 atoms): 330 s on 60 vCPUs (Intel Xeon)."]}